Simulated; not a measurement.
{"series": "On InF₃(01-12), BCl₃ hands one Cl after another to one In atom", "what_changes": "the number that the atom has already", "about": "These values are gathered from the members' own records, and the series may have further members that aren't given here. A pair of members is compared in the methods that have both. The methods disagree on it if two put it in opposite orders, each by more than any stated margin, and it's otherwise too close to tell if one is within that margin. Signs are counted likewise. A percentage is null where the mean size is within the margin. Agreement between methods doesn't show that they're right.", "quantities": [{"quantity": "the barrier from the lowest earlier minimum on the surface to the saddle, in eV", "methods_and_checks": ["A model of a step in thermal atomic layer etching. Materials and reagents are varied systematically, so this pair needn't be a known or workable etch. A star marks what is bound to the surface. Each gas is the one written molecule, though some would condense or form dimers, as those of Al and Ga do strongly. Plane-wave PAW DFT on slabs in the DFT code, with no zero-point terms. A learned potential proposed the structures, r²SCAN+rVV10 converged them, and any other method is a single point on those. This sort missed our check against the temperatures at which chlorosilanes begin to exchange Cl for F on fluoride powders, which tests only an order. Over 14 cases, the path's highest point over the free reagent in r²SCAN+rVV10 put 16 of 22 like pairs (73%) in the measured order, where the mark was 75% and chance gives 50%. No other reagent or sort of surface was tested. Si(CH₃)₄, which doesn't react, lay above SiCl₄ on 5 of the 5 fluorides that have both values, where the mark was 5 of 6. No single step's measured barrier was found. RPBE has no dispersion term, so can put a state that dispersion binds, as it does a large adsorbed molecule, far too high. The methods' agreement is therefore also counted without it. A search with twice the effort and another seed led DFT to a highest saddle or a product over 0.1 eV lower in 8 of 28 repeated cases (by up to 1.19 eV), and to another sort of outcome in 3. On bare oxides alone, it found a lower one in 4 of 7. "], "members": [{"member": "0", "note": "F* + BCl₃ → Cl* + BFCl₂. B goes to a bridging F of the same In atom. DFT also followed a path whose top lies 0.59 eV lower. Its own record lists a doubt. Its saddle is very loose, or another motion's.", "r²SCAN+rVV10": 0.15, "HSE06-D3(BJ)": 0.17, "rev-vdW-DF2": 0.13, "RPBE": 0.03, "ωB97M-V": 0.12}, {"member": "1", "note": "F* + BCl₃ → Cl* + BFCl₂. B goes to a bridging F of the same In atom.", "r²SCAN+rVV10": 0.93, "HSE06-D3(BJ)": 1.11, "rev-vdW-DF2": 0.96, "RPBE": 1.26, "ωB97M-V": 0.97}, {"member": "2", "note": "F* + BCl₃ → Cl* + BFCl₂. B goes to a bridging F that isn't bonded to that In atom. In r²SCAN+rVV10 this path's own products lie 0.5 eV above the saddle. Other bonds have also changed by the path's end. The forms with several ligands are from one search alone. Its starting surface may be metastable. Its own record lists a doubt. Its saddle is very loose, or another motion's.", "r²SCAN+rVV10": 0.91, "HSE06-D3(BJ)": 0.91, "rev-vdW-DF2": 0.8, "RPBE": 0.9, "ωB97M-V": 0.81}], "agreement": {"margin": 0.03, "all methods but RPBE": {"on_each_member's_sign": {"agree": 3, "disagree": 0}, "on_each_pair's_order": {"agree": 2, "disagree": 0, "too_close_to_tell": 1}}, "all methods": {"on_each_member's_sign": {"agree": 2, "disagree": 0, "too_close_to_tell": 1}, "on_each_pair's_order": {"agree": 2, "disagree": 0, "too_close_to_tell": 1}}, "HSE06-D3(BJ) against r²SCAN+rVV10": {"on_each_member's_sign": {"agree": 3, "disagree": 0}, "on_each_pair's_order": {"agree": 2, "disagree": 0, "too_close_to_tell": 1}, "mean_difference": 0.0667, "mean_absolute_difference_as_percent_of_the_mean_size": 10.1, "mean_absolute_difference_in_changes_between_members_as_percent_of_their_mean_size": 23.1}, "rev-vdW-DF2 against r²SCAN+rVV10": {"on_each_member's_sign": {"agree": 3, "disagree": 0}, "on_each_pair's_order": {"agree": 2, "disagree": 0, "too_close_to_tell": 1}, "mean_difference": -0.0333, "mean_absolute_difference_as_percent_of_the_mean_size": 8.0, "mean_absolute_difference_in_changes_between_members_as_percent_of_their_mean_size": 17.9}, "ωB97M-V against r²SCAN+rVV10": {"on_each_member's_sign": {"agree": 3, "disagree": 0}, "on_each_pair's_order": {"agree": 2, "disagree": 0, "too_close_to_tell": 1}, "mean_difference": -0.03, "mean_absolute_difference_as_percent_of_the_mean_size": 8.5, "mean_absolute_difference_in_changes_between_members_as_percent_of_their_mean_size": 17.9}, "RPBE against r²SCAN+rVV10": {"on_each_member's_sign": {"agree": 2, "disagree": 0, "too_close_to_tell": 1}, "on_each_pair's_order": {"agree": 2, "disagree": 0, "too_close_to_tell": 1}, "mean_difference": 0.0667, "mean_absolute_difference_as_percent_of_the_mean_size": 23.1, "mean_absolute_difference_in_changes_between_members_as_percent_of_their_mean_size": 57.7}}}, {"quantity": "the largest rise on the whole way from the reactants to the products, any desorption included, in eV", "methods_and_checks": ["A model of a step in thermal atomic layer etching. Materials and reagents are varied systematically, so this pair needn't be a known or workable etch. A star marks what is bound to the surface. Each gas is the one written molecule, though some would condense or form dimers, as those of Al and Ga do strongly. Plane-wave PAW DFT on slabs in the DFT code, with no zero-point terms. A learned potential proposed the structures, r²SCAN+rVV10 converged them, and any other method is a single point on those. This sort missed our check against the temperatures at which chlorosilanes begin to exchange Cl for F on fluoride powders, which tests only an order. Over 14 cases, the path's highest point over the free reagent in r²SCAN+rVV10 put 16 of 22 like pairs (73%) in the measured order, where the mark was 75% and chance gives 50%. No other reagent or sort of surface was tested. Si(CH₃)₄, which doesn't react, lay above SiCl₄ on 5 of the 5 fluorides that have both values, where the mark was 5 of 6. No single step's measured barrier was found. RPBE has no dispersion term, so can put a state that dispersion binds, as it does a large adsorbed molecule, far too high. The methods' agreement is therefore also counted without it. A search with twice the effort and another seed led DFT to a highest saddle or a product over 0.1 eV lower in 8 of 28 repeated cases (by up to 1.19 eV), and to another sort of outcome in 3. On bare oxides alone, it found a lower one in 4 of 7. "], "members": [{"member": "0", "note": "F* + BCl₃ → Cl* + BFCl₂. B goes to a bridging F of the same In atom. DFT also followed a path whose top lies 0.59 eV lower. In r²SCAN+rVV10 it is the leaving molecule's desorption (with any later settling of the surface), after the exchange, from the most strongly bound state that a separate search found, into which no path was calculated. Along the path alone it's 0.33 eV. Its own record lists a doubt.", "r²SCAN+rVV10": 1.25, "HSE06-D3(BJ)": 1.24, "rev-vdW-DF2": 1.06, "RPBE": 0.4, "ωB97M-V": 1.21}, {"member": "1", "note": "F* + BCl₃ → Cl* + BFCl₂. B goes to a bridging F of the same In atom.", "r²SCAN+rVV10": 1.48, "HSE06-D3(BJ)": 1.46, "rev-vdW-DF2": 1.25, "RPBE": 1.26, "ωB97M-V": 1.45}, {"member": "2", "note": "F* + BCl₃ → Cl* + BFCl₂. B goes to a bridging F that isn't bonded to that In atom. In r²SCAN+rVV10 this path's own products lie 0.5 eV above the saddle. Other bonds have also changed by the path's end. The forms with several ligands are from one search alone. Its starting surface may be metastable. Its path ends far above the lowest product."}], "agreement": {"margin": 0.03, "all methods but RPBE": {"on_each_member's_sign": {"agree": 2, "disagree": 0}, "on_each_pair's_order": {"agree": 1, "disagree": 0}}, "all methods": {"on_each_member's_sign": {"agree": 2, "disagree": 0}, "on_each_pair's_order": {"agree": 1, "disagree": 0}}, "HSE06-D3(BJ) against r²SCAN+rVV10": {"on_each_member's_sign": {"agree": 2, "disagree": 0}, "on_each_pair's_order": {"agree": 1, "disagree": 0}, "mean_difference": -0.015, "mean_absolute_difference_as_percent_of_the_mean_size": 1.1, "mean_absolute_difference_in_changes_between_members_as_percent_of_their_mean_size": 4.3}, "rev-vdW-DF2 against r²SCAN+rVV10": {"on_each_member's_sign": {"agree": 2, "disagree": 0}, "on_each_pair's_order": {"agree": 1, "disagree": 0}, "mean_difference": -0.21, "mean_absolute_difference_as_percent_of_the_mean_size": 15.4, "mean_absolute_difference_in_changes_between_members_as_percent_of_their_mean_size": 17.4}, "ωB97M-V against r²SCAN+rVV10": {"on_each_member's_sign": {"agree": 2, "disagree": 0}, "on_each_pair's_order": {"agree": 1, "disagree": 0}, "mean_difference": -0.035, "mean_absolute_difference_as_percent_of_the_mean_size": 2.6, "mean_absolute_difference_in_changes_between_members_as_percent_of_their_mean_size": 4.3}, "RPBE against r²SCAN+rVV10": {"on_each_member's_sign": {"agree": 2, "disagree": 0}, "on_each_pair's_order": {"agree": 1, "disagree": 0}, "mean_difference": -0.535, "mean_absolute_difference_as_percent_of_the_mean_size": 39.2, "mean_absolute_difference_in_changes_between_members_as_percent_of_their_mean_size": 273.9}}}, {"quantity": "the saddle's energy from the gas, in eV", "methods_and_checks": ["A model of a step in thermal atomic layer etching. Materials and reagents are varied systematically, so this pair needn't be a known or workable etch. A star marks what is bound to the surface. Each gas is the one written molecule, though some would condense or form dimers, as those of Al and Ga do strongly. Plane-wave PAW DFT on slabs in the DFT code, with no zero-point terms. A learned potential proposed the structures, r²SCAN+rVV10 converged them, and any other method is a single point on those. This sort missed our check against the temperatures at which chlorosilanes begin to exchange Cl for F on fluoride powders, which tests only an order. Over 14 cases, the path's highest point over the free reagent in r²SCAN+rVV10 put 16 of 22 like pairs (73%) in the measured order, where the mark was 75% and chance gives 50%. No other reagent or sort of surface was tested. Si(CH₃)₄, which doesn't react, lay above SiCl₄ on 5 of the 5 fluorides that have both values, where the mark was 5 of 6. No single step's measured barrier was found. RPBE has no dispersion term, so can put a state that dispersion binds, as it does a large adsorbed molecule, far too high. The methods' agreement is therefore also counted without it. A search with twice the effort and another seed led DFT to a highest saddle or a product over 0.1 eV lower in 8 of 28 repeated cases (by up to 1.19 eV), and to another sort of outcome in 3. On bare oxides alone, it found a lower one in 4 of 7. "], "members": [{"member": "0", "note": "F* + BCl₃ → Cl* + BFCl₂. B goes to a bridging F of the same In atom. DFT also followed a path whose top lies 0.59 eV lower. Its own record lists a doubt.", "r²SCAN+rVV10": -0.39, "HSE06-D3(BJ)": -0.35, "rev-vdW-DF2": -0.25, "RPBE": 0.36, "ωB97M-V": -0.38}, {"member": "1", "note": "F* + BCl₃ → Cl* + BFCl₂. B goes to a bridging F of the same In atom.", "r²SCAN+rVV10": -0.13, "HSE06-D3(BJ)": -0.03, "rev-vdW-DF2": 0.05, "RPBE": 1.05, "ωB97M-V": -0.14}, {"member": "2", "note": "F* + BCl₃ → Cl* + BFCl₂. B goes to a bridging F that isn't bonded to that In atom. In r²SCAN+rVV10 this path's own products lie 0.5 eV above the saddle. Other bonds have also changed by the path's end. The forms with several ligands are from one search alone. Its starting surface may be metastable. Its own record lists a doubt.", "r²SCAN+rVV10": -0.43, "HSE06-D3(BJ)": -0.39, "rev-vdW-DF2": -0.28, "RPBE": 0.51, "ωB97M-V": -0.43}], "agreement": {"margin": 0.03, "all methods but RPBE": {"on_each_member's_sign": {"agree": 2, "disagree": 1}, "on_each_pair's_order": {"agree": 2, "disagree": 0, "too_close_to_tell": 1}}, "all methods": {"on_each_member's_sign": {"agree": 0, "disagree": 3}, "on_each_pair's_order": {"agree": 2, "disagree": 1}}, "HSE06-D3(BJ) against r²SCAN+rVV10": {"on_each_member's_sign": {"agree": 2, "disagree": 0, "too_close_to_tell": 1}, "on_each_pair's_order": {"agree": 3, "disagree": 0}, "mean_difference": 0.06, "mean_absolute_difference_as_percent_of_the_mean_size": 18.9, "mean_absolute_difference_in_changes_between_members_as_percent_of_their_mean_size": 20.0}, "rev-vdW-DF2 against r²SCAN+rVV10": {"on_each_member's_sign": {"agree": 2, "disagree": 1}, "on_each_pair's_order": {"agree": 2, "disagree": 0, "too_close_to_tell": 1}, "mean_difference": 0.157, "mean_absolute_difference_as_percent_of_the_mean_size": 49.5, "mean_absolute_difference_in_changes_between_members_as_percent_of_their_mean_size": 13.3}, "ωB97M-V against r²SCAN+rVV10": {"on_each_member's_sign": {"agree": 3, "disagree": 0}, "on_each_pair's_order": {"agree": 3, "disagree": 0}, "mean_difference": 0.0, "mean_absolute_difference_as_percent_of_the_mean_size": 2.1, "mean_absolute_difference_in_changes_between_members_as_percent_of_their_mean_size": 6.7}, "RPBE against r²SCAN+rVV10": {"on_each_member's_sign": {"agree": 0, "disagree": 3}, "on_each_pair's_order": {"agree": 2, "disagree": 1}, "mean_difference": 0.957, "mean_absolute_difference_as_percent_of_the_mean_size": 302.1, "mean_absolute_difference_in_changes_between_members_as_percent_of_their_mean_size": 143.3}}}, {"quantity": "the adsorption energy, in eV", "methods_and_checks": ["A model of a step in thermal atomic layer etching. Materials and reagents are varied systematically, so this pair needn't be a known or workable etch. A star marks what is bound to the surface. Each gas is the one written molecule, though some would condense or form dimers, as those of Al and Ga do strongly. Plane-wave PAW DFT on slabs in the DFT code, with no zero-point terms. A learned potential proposed the structures, r²SCAN+rVV10 converged them, and any other method is a single point on those. This sort missed our check against the temperatures at which chlorosilanes begin to exchange Cl for F on fluoride powders, which tests only an order. Over 14 cases, the path's highest point over the free reagent in r²SCAN+rVV10 put 16 of 22 like pairs (73%) in the measured order, where the mark was 75% and chance gives 50%. No other reagent or sort of surface was tested. Si(CH₃)₄, which doesn't react, lay above SiCl₄ on 5 of the 5 fluorides that have both values, where the mark was 5 of 6. No single step's measured barrier was found. RPBE has no dispersion term, so can put a state that dispersion binds, as it does a large adsorbed molecule, far too high. The methods' agreement is therefore also counted without it. A search with twice the effort and another seed led DFT to a highest saddle or a product over 0.1 eV lower in 8 of 28 repeated cases (by up to 1.19 eV), and to another sort of outcome in 3. On bare oxides alone, it found a lower one in 4 of 7. "], "members": [{"member": "0", "note": "F* + BCl₃ → Cl* + BFCl₂. The gas is bound as an adduct, by its B to the surface's F. Its own record lists a doubt.", "r²SCAN+rVV10": -1.2, "HSE06-D3(BJ)": -1.23, "rev-vdW-DF2": -1.02, "RPBE": -0.3, "ωB97M-V": -1.2}, {"member": "1", "note": "F* + BCl₃ → Cl* + BFCl₂. The gas is bound as an adduct, by its B to the surface's F.", "r²SCAN+rVV10": -1.29, "HSE06-D3(BJ)": -1.32, "rev-vdW-DF2": -1.1, "RPBE": -0.35, "ωB97M-V": -1.28}, {"member": "2", "note": "F* + BCl₃ → Cl* + BFCl₂. The gas is bound as an adduct, by its B to the surface's F. The forms with several ligands are from one search alone. Its starting surface may be metastable. Its own record lists a doubt.", "r²SCAN+rVV10": -1.55, "HSE06-D3(BJ)": -1.56, "rev-vdW-DF2": -1.35, "RPBE": -0.39, "ωB97M-V": -1.52}], "agreement": {"margin": 0.03, "all methods but RPBE": {"on_each_member's_sign": {"agree": 3, "disagree": 0}, "on_each_pair's_order": {"agree": 3, "disagree": 0}}, "all methods": {"on_each_member's_sign": {"agree": 3, "disagree": 0}, "on_each_pair's_order": {"agree": 3, "disagree": 0}}, "HSE06-D3(BJ) against r²SCAN+rVV10": {"on_each_member's_sign": {"agree": 3, "disagree": 0}, "on_each_pair's_order": {"agree": 3, "disagree": 0}, "mean_difference": -0.0233, "mean_absolute_difference_as_percent_of_the_mean_size": 1.7, "mean_absolute_difference_in_changes_between_members_as_percent_of_their_mean_size": 5.7}, "rev-vdW-DF2 against r²SCAN+rVV10": {"on_each_member's_sign": {"agree": 3, "disagree": 0}, "on_each_pair's_order": {"agree": 3, "disagree": 0}, "mean_difference": 0.19, "mean_absolute_difference_as_percent_of_the_mean_size": 14.1, "mean_absolute_difference_in_changes_between_members_as_percent_of_their_mean_size": 5.7}, "ωB97M-V against r²SCAN+rVV10": {"on_each_member's_sign": {"agree": 3, "disagree": 0}, "on_each_pair's_order": {"agree": 3, "disagree": 0}, "mean_difference": 0.0133, "mean_absolute_difference_as_percent_of_the_mean_size": 1.0, "mean_absolute_difference_in_changes_between_members_as_percent_of_their_mean_size": 8.6}, "RPBE against r²SCAN+rVV10": {"on_each_member's_sign": {"agree": 3, "disagree": 0}, "on_each_pair's_order": {"agree": 3, "disagree": 0}, "mean_difference": 1.0, "mean_absolute_difference_as_percent_of_the_mean_size": 74.3, "mean_absolute_difference_in_changes_between_members_as_percent_of_their_mean_size": 74.3}}}, {"quantity": "the reaction energy, in eV", "methods_and_checks": ["A model of a step in thermal atomic layer etching. Materials and reagents are varied systematically, so this pair needn't be a known or workable etch. A star marks what is bound to the surface. Each gas is the one written molecule, though some would condense or form dimers, as those of Al and Ga do strongly. Plane-wave PAW DFT on slabs in the DFT code, with no zero-point terms. A learned potential proposed the structures, r²SCAN+rVV10 converged them, and any other method is a single point on those. This sort missed our check against the temperatures at which chlorosilanes begin to exchange Cl for F on fluoride powders, which tests only an order. Over 14 cases, the path's highest point over the free reagent in r²SCAN+rVV10 put 16 of 22 like pairs (73%) in the measured order, where the mark was 75% and chance gives 50%. No other reagent or sort of surface was tested. Si(CH₃)₄, which doesn't react, lay above SiCl₄ on 5 of the 5 fluorides that have both values, where the mark was 5 of 6. No single step's measured barrier was found. RPBE has no dispersion term, so can put a state that dispersion binds, as it does a large adsorbed molecule, far too high. The methods' agreement is therefore also counted without it. A search with twice the effort and another seed led DFT to a highest saddle or a product over 0.1 eV lower in 8 of 28 repeated cases (by up to 1.19 eV), and to another sort of outcome in 3. On bare oxides alone, it found a lower one in 4 of 7. "], "members": [{"member": "0", "note": "F* + BCl₃ → Cl* + BFCl₂. Its own record lists a doubt.", "r²SCAN+rVV10": -0.92, "HSE06-D3(BJ)": -0.98, "rev-vdW-DF2": -0.9, "RPBE": -0.75, "ωB97M-V": -0.95}, {"member": "1", "note": "F* + BCl₃ → Cl* + BFCl₂.", "r²SCAN+rVV10": -0.59, "HSE06-D3(BJ)": -0.63, "rev-vdW-DF2": -0.59, "RPBE": -0.36, "ωB97M-V": -0.61}, {"member": "2", "note": "F* + BCl₃ → Cl* + BFCl₂. The forms with several ligands are from one search alone. Its starting surface may be metastable. The surface after is in the lowest form that was found with the ligand on that atom, and not the path's own. In that form, 1 Cl lies under the surface, and no way there was calculated. So that state's energy isn't that of binding on top. Its own record lists a doubt. ", "r²SCAN+rVV10": -0.51, "rev-vdW-DF2": -0.51, "RPBE": -0.27, "HSE06-D3(BJ)": -0.57, "ωB97M-V": -0.57}], "agreement": {"margin": 0.03, "all methods but RPBE": {"on_each_member's_sign": {"agree": 3, "disagree": 0}, "on_each_pair's_order": {"agree": 3, "disagree": 0}}, "all methods": {"on_each_member's_sign": {"agree": 3, "disagree": 0}, "on_each_pair's_order": {"agree": 3, "disagree": 0}}, "HSE06-D3(BJ) against r²SCAN+rVV10": {"on_each_member's_sign": {"agree": 3, "disagree": 0}, "on_each_pair's_order": {"agree": 3, "disagree": 0}, "mean_difference": -0.0533, "mean_absolute_difference_as_percent_of_the_mean_size": 7.9, "mean_absolute_difference_in_changes_between_members_as_percent_of_their_mean_size": 4.9}, "rev-vdW-DF2 against r²SCAN+rVV10": {"on_each_member's_sign": {"agree": 3, "disagree": 0}, "on_each_pair's_order": {"agree": 3, "disagree": 0}, "mean_difference": 0.00667, "mean_absolute_difference_as_percent_of_the_mean_size": 1.0, "mean_absolute_difference_in_changes_between_members_as_percent_of_their_mean_size": 4.9}, "ωB97M-V against r²SCAN+rVV10": {"on_each_member's_sign": {"agree": 3, "disagree": 0}, "on_each_pair's_order": {"agree": 3, "disagree": 0}, "mean_difference": -0.0367, "mean_absolute_difference_as_percent_of_the_mean_size": 5.4, "mean_absolute_difference_in_changes_between_members_as_percent_of_their_mean_size": 9.8}, "RPBE against r²SCAN+rVV10": {"on_each_member's_sign": {"agree": 3, "disagree": 0}, "on_each_pair's_order": {"agree": 3, "disagree": 0}, "mean_difference": 0.213, "mean_absolute_difference_as_percent_of_the_mean_size": 31.7, "mean_absolute_difference_in_changes_between_members_as_percent_of_their_mean_size": 17.1}}}]}